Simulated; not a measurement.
{"formula": "Fe5Ga3Ge2", "space_group": "Cmcm", "property": "altermagnetism and spin splitting", "method": {"name": "r²SCAN", "program": "dft", "known_error": "Its classing of a given order agreed with a second analysis for all 137 antiferromagnets in our tests, so it is as sure as the calculated order and structure."}, "notes": ["In the calculated order, spins are parallel out to 2.60 Å, and opposed in all of the Fe3–Fe3 pairs at 3.22 Å and in none of the Fe2–Fe3 pairs at 3.58 Å. An element's sites are numbered as they come in the structure. The real crystal's pattern can be another.", "The remaining notes are on the crystal's structure and ground state.", "r²SCAN puts the magnetic metals Cr, Fe and Co too low in energy beside many of their compounds, so one that has been made can seem unstable, most of all where that element is among its competing phases.", "r²SCAN can give a metal moments that are too large, or that the real one lacks, and can choose the wrong order."], "structure": {"cell": {"a": 4.022, "b": 11.946, "c": 11.464}, "sites": [["Fe", "4c", 0, 0.3414, 0.25], ["Fe", "8f", 0, 0.1535, 0.1391], ["Fe", "8f", 0, 0.4701, 0.637], ["Ga", "4a", 0, 0, 0], ["Ga", "8f", 0, 0.3289, 0.0228], ["Ge", "4c", 0, 0.718, 0.25], ["Ge", "4c", 0, 0.9615, 0.25]], "relaxed_in": "r²SCAN", "starting_structure": "a calculated one from the Open Quantum Materials Database"}, "values": {"is_altermagnet": false, "largest_spin_moment_within_a_sphere_μB": 2.51, "best_other_order_less_best_altermagnet_meV_per_magnetic_atom": -68}, "ground_state": {"method": "r²SCAN", "program": "dft", "energy_above_hull_meV_per_atom": 45, "magnetic_order": "antiferromagnetic"}, "notes_on_the_results": {"notes": ["It isn't an altermagnet, since an inversion takes one spin's atoms to the other's, which makes the two spins' bands the same at every k-point. Of the orders that were searched, the best altermagnet lies 68 meV per Fe higher. That compares the best order of each sort on the structure and k-points of the search's rougher runs, and so leaves out what each gains by relaxing.", "The remaining notes are on the crystal's structure and ground state.", "Against the structure on which the magnetic orders were first compared, the lowest one's relaxation shifts atoms by up to 0.11 Å."]}}